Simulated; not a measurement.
{"formula": "NpCl4", "space_group": "I4_1/amd", "property": "magnetic ground state among collinear orders", "method": {"name": "r²SCAN+rVV10", "program": "dft", "known_error": "On compounds of Ce, Yb and the actinides in our tests, it told rightly whether a magnet has a net moment or is an antiferromagnet in 29 of 41, and gave moments to 30 of 43 that have no magnetic order."}, "notes": ["The moments are spins alone, and a site's is that within a sphere whose radius is about 0.4 of its atom's shortest bond.", "The values with spin–orbit coupling rest on a further run, with no atom moved and the spins started along c. All the others leave it out.", "A partly filled 5f shell has several states in r²SCAN, and a calculation can end in one that is up to 0.1 eV per atom above the lowest, with another gap and another ranking of the magnetic orders.", "The moments on neptunium are the spins alone, without the orbital moment, which opposes the spin and is usually as large or larger. The real moments on neptunium, and their order, may be quite different, or they may vanish.", "r²SCAN puts the filled 5f levels of neptunium too high and the empty ones too low, so the real gap may be much wider than r²SCAN's, as it was by 1.5 to 2 eV in our tests of three dioxides."], "caution": "Some of these results are doubtful; see the notes after them.", "values": {"magnetic_order": "ferromagnetic", "kind_of_order_is_decided_in_this_method": false, "net_moment_μB_per_formula_unit": 3.0, "magnetisation_T": 0.27, "site_moments_μB": {"Np": 2.87, "Cl": -0.03}, "with_spin_orbit": {"sizes_of_spin_moments_μB": {"Np": 2.71}, "net_spin_moment_μB_per_formula_unit": 2.86}, "without_it_on_the_same_k_points": {"sizes_of_spin_moments_μB": {"Np": 2.87}, "net_spin_moment_μB_per_formula_unit": 3.0}, "list_of_orders_from_another_structure_or_filling": [{"order": "spins opposed in 1/4 of the Np–Np pairs at 4.54 Å and half at 6.96 Å", "energy_meV_per_magnetic_atom": -221}, {"order": "spins opposed in half of the Np–Np pairs at 4.54 Å and half at 6.96 Å", "energy_meV_per_magnetic_atom": -219}, {"order": "spins opposed in 3/4 of the Np–Np pairs at 4.54 Å and half at 6.96 Å", "energy_meV_per_magnetic_atom": -217}, {"order": "parallel spins", "energy_meV_per_magnetic_atom": 0}, {"order": "spins opposed in all of the Np–Np pairs at 4.54 Å and none at 6.96 Å", "energy_meV_per_magnetic_atom": 23}]}, "structure": {"origin_choice": 2, "cell": {"a": 8.283, "c": 7.454}, "sites": [["Np", "4a", 0, 0.75, 0.125], ["Cl", "16h", 0, 0.0622, 0.1974]], "relaxed_in": "r²SCAN+rVV10", "starting_structure": "a measured one from the Crystallography Open Database"}, "ground_state": {"method": "r²SCAN+rVV10", "program": "dft", "energy_above_hull_meV_per_atom": 0}, "notes_on_the_results": {"notes": ["Opposed spins lay about as low or lower in the rougher runs, and that order may not have been relaxed in the structure by which parallel spins then gained, so the kind of order isn't decided.", "By their coarse meshes of k-points, the list's energies can be several meV off.", "This is the lowest state found from seven collinear starts. The list's distances and energies, per Np, are from rougher runs with fewer k-points, on the structure to which parallel spins first relaxed. With the two compared states relaxed and with the full k-points, the best other state lies 1.5 meV per Np higher. The list leaves out further states, from +12.3 up.", "Parallel spins gain 238 meV per Np by a distortion that changes the crystal's symmetry, to which an opposed order led, and the comparison allows for that. Much of that gain may come from another filling of the f orbitals, and not from the atoms' moves.", "A distortion to a lower symmetry strains the crystal by up to 0.3% and shifts atoms by up to 0.07 Å, which is averaged out in the structure that is given. Before that averaging, Np has 8 Cl at 2.64 to 2.90 Å.", "The list is from before parallel spins gained 238 meV per Np, so its differences hold much of that gain, and aren't couplings of the spins."]}}